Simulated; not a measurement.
{"formula": "KB21H18", "space_group": "C2", "property": "band gap", "method": {"name": "HSE06, without phonons or spin–orbit coupling, but for the values that name the coupling", "program": "dft"}, "notes": ["HSE06's band edges were sought on its k-mesh, at points where the ground state's bands lie at or near their edges, and where its own levels pointed to a narrower gap. So a place that symmetry doesn't fix is usually taken from those bands, and is only rough.", "Coordinates of k are in the reciprocal axes of the conventional cell."], "structure": {"cell": {"a": 12.555, "b": 7.132, "c": 16.903, "beta": 95.56}, "sites": [["K", "2a", 0, -0.03, 0], ["K", "2b", 0, 0.2034, 0.5], ["B", "4c", 0.0197, 0.7564, 0.7096], ["B", "4c", 0.0359, 0.7834, 0.6093], ["B", "4c", 0.0477, 0.5541, 0.6532], ["B", "4c", 0.0717, 0.6978, 0.8393], ["B", "4c", 0.0984, 0.9474, 0.6796], ["B", "4c", 0.1187, 0.5752, 0.75], ["B", "4c", 0.1231, 0.465, 0.8456], ["B", "4c", 0.1332, 0.6286, 0.5805], ["B", "4c", 0.1513, 0.8218, 0.7663], ["B", "4c", 0.1606, 0.6372, 0.9205], ["B", "4c", 0.1632, 0.0997, 0.1755], ["B", "4c", 0.164, 0.8659, 0.5963], ["B", "4c", 0.1764, 0.8574, 0.8714], ["B", "4c", 0.1863, 0.494, 0.6608], ["B", "4c", 0.2087, 0.3362, 0.1821], ["B", "4c", 0.2104, 0.218, 0.0921], ["B", "4c", 0.2363, 0.4323, 0.791], ["B", "4c", 0.2382, 0.8984, 0.6876], ["B", "4c", 0.2402, 0.1916, 0.3678], ["B", "4c", 0.2425, 0.9818, 0.108], ["B", "4c", 0.2478, 0.1609, 0.2632], ["H", "4c", 0.0192, 0.4369, 0.3597], ["H", "4c", 0.018, 0.7298, 0.15], ["H", "4c", 0.0425, 0.8267, 0.4316], ["H", "4c", 0.0656, 0.7806, 0.2692], ["H", "4c", 0.067, 0.1039, 0.6845], ["H", "4c", 0.0658, 0.3371, 0.8565], ["H", "4c", 0.071, 0.0657, 0.1788], ["H", "4c", 0.1246, 0.629, 0.983], ["H", "4c", 0.1292, 0.5558, 0.5168], ["H", "4c", 0.1576, 0.005, 0.9], ["H", "4c", 0.1495, 0.2735, 0.0388], ["H", "4c", 0.1489, 0.4618, 0.1866], ["H", "4c", 0.1575, 0.1683, 0.3954], ["H", "4c", 0.1835, 0.9703, 0.5445], ["H", "4c", 0.2057, 0.8576, 0.0672], ["H", "4c", 0.1979, 0.5192, 0.3059], ["H", "4c", 0.2153, 0.3404, 0.6489], ["H", "4c", 0.2415, 0.7826, 0.2313]], "relaxed_in": "r²SCAN", "starting_structure": "a measured one from the Crystallography Open Database"}, "values": {"band_gap_eV": 5.42, "gap_type": "indirect, but nearly direct", "valence_top_at": "near k = (0.3, 0.14, −0.39)", "conduction_bottom_at": "zone-boundary point k = (1, 0, 0)", "least_direct_gap_eV": 5.44, "least_direct_gap_at": "near k = (0.47, 0.12, 0.27)", "band_gap_with_spin_orbit_eV": 5.42}, "ground_state": {"method": "r²SCAN", "program": "dft", "energy_above_hull_meV_per_atom": 0, "band_gap_eV": 4.67, "magnetic_order": "none"}, "notes_on_the_results": {"notes": ["Spin–orbit coupling doesn't change the gap in r²SCAN on this structure, and so is taken not to change HSE06's."], "on_the_method": {"known_error": "In our tests on crystals other than halides to which it gave 4 to 6 eV, HSE06 missed 14 measured band gaps by 0.4 eV on average, nearly always too narrow, and 28 edges of absorption by as much, either way."}}, "run_times": {"this_property": ["HSE06 single point with band energies (80 atoms, 9 k-points, bands at 8 k-points): 2.6 min on 16 vCPUs (AMD EPYC).", "r²SCAN+SOC single point with band energies (80 atoms, 15 k-points, with a search for the band edges over many further k-points): 28 min on 16 vCPUs (AMD EPYC).", "Together these used 8.2 vCPU-hours.", "Of these, the runs added for a study of the band edges with spin–orbit coupling (methods run: r²SCAN+SOC) used 7.5 vCPU-hours.", "A calculation may also rest on runs that weren't added for it."]}}